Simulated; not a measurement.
{"material": "C2/m NbAs₂(001) on P6₃/mmc C(0001)", "family": "joints between two conductors", "design": {"substrate": "C P6_3/mmc", "film": "NbAs2", "fit": 1}, "method": "One abrupt interface between two stoichiometric slabs in vacuum, at 0 K, with the film strained to the substrate. Indices are on the axes of each space group's standard setting. Each crystal was relaxed beforehand in r²SCAN+rVV10 in VASP. The learned potential PET-MAD ranked its faces and endings, and with D3 chose the arrangement, and but for magnetic metals and some other magnets set the film's thinning and inner displacements and each slab's far face, which DFT holds as they are. r²SCAN+rVV10 in our DFT code (PAW, 480 eV, dipole correction) relaxed up to 6 Å on each side of the interface, and the same atoms of each slab alone, for up to three pairs of endings. The values are those of the pair with the highest work of separation less the cost of its two cuts, which is the potential's less what the bare slabs gain in DFT.", "check_against_measurements": {"summary": "The works were compared with published values for 30 pairs. The 6 pairs of solid elements, whose values rest on estimated surface energies, were 0.27 J/m² off (root mean square), but the 24 of a metal on a carbide, nitride or boride, mostly measured as liquid drops and then raised by 28% (the median by which the solid metals' calculated surface energies exceed their liquids' measured surface tensions), were 1.3 J/m² too high on average, and their differences hardly beat predicting none (1.15 against 1.26 J/m²). The work functions of 41 faces, nearly all of elements, were 0.31 eV off, and 0.11 eV too low on average. Works between other compounds, and the distance, are unchecked. About a fifth of the library was added after this comparison: most of its magnets, ordered alloys and semimetals, every crystal of over 24 atoms, and those with Pr, Nd or a noble gas.", "properties": {"work of separation": {"bar": "missed, with an error in a change of 1.18 J/m², against a bar of 0.45 and 1.44 for predicting no change", "least_change_taken_as_resolved": "1.45 J/m²"}, "contact potential": {"bar": "missed, with an error in a change of 0.41 eV, against a bar of 0.30 and 0.82 for predicting no change", "least_change_taken_as_resolved": "0.45 eV"}}}, "warnings": ["Nothing tests how far the two crystals would react in time, or whether this interface could be grown. Other faces, endings or oxygen contents can give very different values."], "caution": "Some of these results are doubtful; see the notes after them.", "substrate": {"formula": "C", "space_group": "P6_3/mmc", "lattice_lengths_A": [2.456, 2.456, 6.64], "face": "(0001)", "cells_in_the_ending": 1, "outer_planes_before_relaxing": "C₂, C₂ at 3.3 Å", "bare_work_function_eV": 4.28}, "film": {"formula": "NbAs2", "space_group": "C2/m", "lattice_lengths_A": [9.362, 3.405, 7.82], "face": "(001)", "cells_in_the_ending": 1, "outer_planes_before_relaxing": "Nb, As at 0.6 Å, As at 2.1 Å, Nb at 2.7 Å", "on_the_relaxed_bare_face": "each element's outermost atom lies at a depth of 0.0 Å for As and 0.4 Å for Nb", "note": "The lattice lengths are the unstrained crystal's, and the bare levels the strained film's.", "bare_work_function_eV": 4.04}, "fit": "4 cells of NbAs₂(001) on 12 of C(0001), with [110] along [11-20], in 62.7 Å² and 144 atoms; the film is strained by +0.5% and −2.2% in the plane and +0.5% along its normal", "values": {"work_of_separation_J_per_m2": 0.88, "shortest_distance_across_A": 2.35, "contact_potential_eV": -0.24}, "standard_errors": {"contact_potential_eV": 0.21}, "definitions": {"work_of_separation_J_per_m2": "The energy to part the interface into two relaxed slabs, with the film still strained.", "shortest_distance_across_A": "The shortest distance between an atom of the substrate and one of the film.", "contact_potential_eV": "The film's work function less the substrate's, on the bare faces that join.", "standard_errors": "Rough allowances for tied endings, a field in a slab, charge in r²SCAN's bands or a semimetal's gap on the k-mesh. They aren't statistical, and leave out the method's own error."}, "search": ["the learned potential PET-MAD, with D3's dispersion, relaxed 48 placings of 3 pairs of endings, and has a work of separation of 0.68 J/m² for this one", "C ends, before relaxing and in one cell of its face, in C₂, C₂ at 3.3 Å", "NbAs₂ ends, before relaxing and in one cell of its face, in Nb, As at 0.6 Å, As at 2.1 Å, Nb at 2.7 Å"], "other_endings": ["in the same DFT with NbAs₂ ending in As, As at 0.4 Å, Nb at 2.3 Å, As at 2.9 Å, which ranks 0.52 J/m² behind: contact potential +0.69 eV and work of separation 0.34 J/m², with a bare work function of 4.98 eV for NbAs₂ and As–C nearest across (its joined cell's furthest atom, of As, moved 0.63 Å)", "in the same DFT with NbAs₂ ending in As, Nb at 1.9 Å, As at 2.5 Å, which ranks 0.66 J/m² behind: contact potential +0.77 eV and work of separation 0.34 J/m², with a bare work function of 5.05 eV for NbAs₂ and As–C nearest across (its joined cell's furthest atom, of As, moved 0.97 Å)"], "bonding": "shortest distance across 2.35 Å (Nb–C, the film's atom first); contacts within 1.17 times their covalent radii and 0.7 Å of both atoms' shortest: Nb–C 22.3 per nm² at 2.35–2.76 Å", "structure": {"cell_A": [[-4.912, 0.0, 0.0], [0.0, -12.762, 0.0], [0.0, 0.0, 38.4]], "symbols": "C C C C C C C C C C C C C C C C C C C C C C C C C C C C C C C C C C C C C C C C C C C C C C C C C C C C C C C C C C C C C C C C C C C C C C C C C C C C C C C C C C C C C C C C C C C C C C C C As As Nb As As Nb As As Nb As As Nb As As Nb As As Nb As As Nb As As Nb As As Nb As As Nb As As Nb As As Nb As As Nb As As Nb As As Nb As As Nb", "substrate_atoms": 96, "positions_from_the_learned_potential_A": [[-3.7, -10.64, 6.83], [-3.7, -9.22, 6.83], [-3.69, -10.64, 10.34], [-2.46, -9.93, 10.34], [-3.68, -10.6, 13.82], [-3.68, -9.18, 13.83], [-3.69, -10.59, 17.15], [-2.46, -9.88, 17.23], [-1.25, -10.64, 6.83], [-1.25, -9.22, 6.83], [-1.23, -10.64, 10.34], [-0.01, -9.93, 10.34], [-1.23, -10.6, 13.82], [-1.23, -9.18, 13.83], [-1.22, -10.58, 17.24], [-4.9, -9.87, 17.15], [-2.48, -8.51, 6.83], [-2.48, -7.09, 6.83], [-2.46, -8.51, 10.34], [-1.23, -7.8, 10.34], [-2.45, -8.47, 13.84], [-2.45, -7.05, 13.84], [-2.46, -8.46, 17.28], [-1.22, -7.76, 17.38], [-3.7, -6.39, 6.83], [-3.7, -4.97, 6.83], [-3.69, -6.38, 10.34], [-2.46, -5.67, 10.34], [-3.68, -6.34, 13.84], [-3.68, -4.92, 13.83], [-3.69, -6.33, 17.22], [-2.47, -5.62, 17.2], [-0.02, -8.51, 6.83], [-0.02, -7.09, 6.83], [-0.01, -8.51, 10.34], [-3.69, -7.8, 10.34], [-4.91, -8.47, 13.83], [-4.91, -7.05, 13.84], [-4.89, -8.46, 17.23], [-3.68, -7.75, 17.22], [-1.25, -6.39, 6.83], [-1.25, -4.97, 6.83], [-1.23, -6.38, 10.34], [-0.01, -5.67, 10.34], [-1.23, -6.34, 13.84], [-1.23, -4.92, 13.83], [-1.24, -6.33, 17.33], [-0.01, -5.62, 17.31], [-2.48, -4.26, 6.83], [-2.48, -2.84, 6.83], [-2.46, -4.26, 10.34], [-1.23, -3.55, 10.34], [-2.45, -4.21, 13.83], [-2.45, -2.8, 13.81], [-2.47, -4.21, 17.14], [-1.25, -3.5, 17.14], [-3.7, -2.13, 6.83], [-3.7, -0.71, 6.83], [-3.69, -2.13, 10.34], [-2.46, -1.42, 10.34], [-3.68, -2.09, 13.81], [-3.68, -0.67, 13.81], [-3.71, -2.07, 17.22], [-2.47, -1.36, 17.19], [-0.02, -4.26, 6.83], [-0.02, -2.84, 6.83], [-0.01, -4.26, 10.34], [-3.69, -3.55, 10.34], [-4.91, -4.21, 13.83], [-4.91, -2.8, 13.81], [-0.02, -4.19, 17.27], [-3.7, -3.49, 17.21], [-1.25, -2.13, 6.83], [-1.25, -0.71, 6.83], [-1.23, -2.13, 10.34], [-0.01, -1.42, 10.34], [-1.23, -2.09, 13.81], [-1.23, -0.67, 13.81], [-1.25, -2.07, 17.13], [-0.03, -1.36, 17.12], [-2.48, -0.0, 6.83], [-2.48, -11.35, 6.83], [-2.46, -0.0, 10.34], [-1.23, -12.06, 10.34], [-2.45, -12.72, 13.81], [-2.45, -11.3, 13.82], [-2.46, -12.71, 17.21], [-1.23, -12.0, 17.17], [-0.02, -0.0, 6.83], [-0.02, -11.35, 6.83], [-0.01, -0.0, 10.34], [-3.69, -12.06, 10.34], [-4.91, -12.72, 13.81], [-4.91, -11.3, 13.82], [-0.02, -12.71, 17.12], [-3.7, -12.0, 17.2], [-1.27, -4.1, 31.57], [-2.24, -1.9, 31.08], [-2.12, -3.77, 29.07], [-4.58, -2.87, 28.53], [-1.99, -1.99, 27.0], [-0.76, -4.29, 26.42], [-4.3, -2.99, 24.55], [-2.06, -3.8, 24.14], [-0.68, -2.5, 22.26], [-3.13, -1.61, 21.65], [-1.83, -3.91, 20.2], [-4.29, -3.02, 19.63], [-0.04, -0.91, 31.57], [-1.01, -11.47, 31.08], [-0.9, -0.58, 29.07], [-3.35, -12.44, 28.53], [-0.76, -11.56, 27.0], [-4.44, -1.09, 26.42], [-3.07, -12.56, 24.55], [-0.84, -0.61, 24.13], [-4.37, -12.07, 22.26], [-1.91, -11.17, 21.66], [-0.58, -0.72, 20.18], [-3.04, -12.55, 19.71], [-3.73, -10.48, 31.57], [-4.7, -8.28, 31.08], [-4.58, -10.15, 29.07], [-2.13, -9.25, 28.53], [-4.44, -8.37, 27.0], [-3.21, -10.67, 26.42], [-1.84, -9.37, 24.55], [-4.52, -10.19, 24.14], [-3.13, -8.9, 22.27], [-0.69, -8.0, 21.69], [-4.3, -10.27, 20.2], [-1.85, -9.34, 19.62], [-2.5, -7.29, 31.57], [-3.47, -5.09, 31.08], [-3.35, -6.96, 29.07], [-0.9, -6.06, 28.53], [-3.22, -5.18, 27.0], [-1.99, -7.48, 26.42], [-0.61, -6.18, 24.55], [-3.29, -7.0, 24.14], [-1.91, -5.69, 22.28], [-4.36, -4.78, 21.68], [-3.07, -7.09, 20.26], [-0.61, -6.22, 19.71]], "relaxed_positions_A": [[-3.7, -10.64, 6.83], [-3.7, -9.22, 6.83], [-3.69, -10.64, 10.34], [-2.46, -9.93, 10.34], [-3.67, -10.65, 13.69], [-3.67, -9.23, 13.68], [-3.62, -10.59, 16.94], [-2.39, -9.88, 16.98], [-1.25, -10.64, 6.83], [-1.25, -9.22, 6.83], [-1.23, -10.64, 10.34], [-0.01, -9.93, 10.34], [-1.22, -10.65, 13.69], [-1.22, -9.23, 13.69], [-1.15, -10.58, 17.08], [-4.83, -9.88, 16.92], [-2.48, -8.51, 6.83], [-2.48, -7.09, 6.83], [-2.46, -8.51, 10.34], [-1.23, -7.8, 10.34], [-2.45, -8.52, 13.69], [-2.45, -7.1, 13.69], [-2.38, -8.47, 17.03], [-1.13, -7.77, 17.15], [-3.7, -6.39, 6.83], [-3.7, -4.97, 6.83], [-3.69, -6.38, 10.34], [-2.46, -5.67, 10.34], [-3.67, -6.39, 13.69], [-3.67, -4.97, 13.7], [-3.6, -6.35, 17.01], [-2.38, -5.63, 17.03], [-0.02, -8.51, 6.83], [-0.02, -7.09, 6.83], [-0.01, -8.51, 10.34], [-3.69, -7.8, 10.34], [-4.9, -8.52, 13.69], [-4.9, -7.1, 13.69], [-4.82, -8.47, 16.95], [-3.61, -7.76, 16.94], [-1.25, -6.39, 6.83], [-1.25, -4.97, 6.83], [-1.23, -6.38, 10.34], [-0.01, -5.67, 10.34], [-1.22, -6.4, 13.69], [-1.22, -4.98, 13.69], [-1.15, -6.34, 17.08], [0.09, -5.64, 17.08], [-2.48, -4.26, 6.83], [-2.48, -2.84, 6.83], [-2.46, -4.26, 10.34], [-1.23, -3.55, 10.34], [-2.44, -4.27, 13.7], [-2.45, -2.85, 13.7], [-2.37, -4.21, 16.94], [-1.16, -3.5, 16.98], [-3.7, -2.13, 6.83], [-3.7, -0.71, 6.83], [-3.69, -2.13, 10.34], [-2.46, -1.42, 10.34], [-3.67, -2.14, 13.71], [-3.67, -0.72, 13.7], [-3.62, -2.09, 17.05], [-2.39, -1.37, 17.08], [-0.02, -4.26, 6.83], [-0.02, -2.84, 6.83], [-0.01, -4.26, 10.34], [-3.69, -3.55, 10.34], [-4.9, -4.27, 13.7], [-4.9, -2.85, 13.7], [0.08, -4.21, 17.08], [-3.6, -3.51, 16.99], [-1.25, -2.13, 6.83], [-1.25, -0.71, 6.83], [-1.23, -2.13, 10.34], [-0.01, -1.42, 10.34], [-1.22, -2.14, 13.7], [-1.22, -0.73, 13.7], [-1.17, -2.09, 17.04], [0.05, -1.38, 17.01], [-2.48, -0.0, 6.83], [-2.48, -11.35, 6.83], [-2.46, -0.0, 10.34], [-1.23, -12.06, 10.34], [-2.44, -12.78, 13.7], [-2.45, -11.36, 13.7], [-2.39, -12.72, 17.08], [-1.16, -12.01, 17.06], [-0.02, -0.0, 6.83], [-0.02, -11.35, 6.83], [-0.01, -0.0, 10.34], [-3.69, -12.06, 10.34], [-4.9, -12.78, 13.7], [-4.9, -11.36, 13.7], [0.05, -12.72, 17.02], [-3.64, -12.01, 17.08], [-1.34, -4.01, 31.31], [-2.31, -1.8, 30.82], [-2.19, -3.68, 28.81], [-4.65, -2.78, 28.27], [-2.06, -1.9, 26.73], [-0.83, -4.19, 26.16], [-4.37, -2.9, 24.28], [-2.12, -3.71, 23.89], [-0.74, -2.42, 21.99], [-3.21, -1.53, 21.33], [-1.99, -3.8, 19.98], [-4.53, -2.89, 19.18], [-0.11, -0.82, 31.31], [-1.08, -11.38, 30.82], [-0.97, -0.49, 28.81], [-3.42, -12.35, 28.27], [-0.83, -11.47, 26.73], [-4.51, -1.0, 26.16], [-3.14, -12.47, 24.28], [-0.89, -0.52, 23.88], [-4.4, -11.97, 22.01], [-1.94, -11.07, 21.36], [-0.64, -0.59, 20.0], [-3.06, -12.45, 19.4], [-3.8, -10.39, 31.31], [-4.76, -8.19, 30.82], [-4.65, -10.06, 28.81], [-2.2, -9.16, 28.27], [-4.51, -8.28, 26.73], [-3.28, -10.57, 26.16], [-1.91, -9.28, 24.28], [-4.57, -10.08, 23.89], [-3.17, -8.8, 21.98], [-0.73, -7.89, 21.37], [-4.3, -10.19, 19.97], [-1.85, -9.26, 19.29], [-2.57, -7.2, 31.31], [-3.54, -5.0, 30.82], [-3.42, -6.87, 28.81], [-0.97, -5.97, 28.27], [-3.28, -5.09, 26.73], [-2.05, -7.38, 26.16], [-0.68, -6.09, 24.28], [-3.35, -6.91, 23.89], [-2.0, -5.6, 22.01], [-4.46, -4.68, 21.34], [-3.14, -7.01, 19.96], [-0.72, -6.08, 19.38]], "largest_force_eV_per_A": 0.218}, "notes_on_the_results": {"warnings": ["C has few states at its Fermi level, which its faces, strain or doping can therefore move, and it's calculated without spin–orbit coupling. On this k-mesh its slab shows a gap of 0.43 eV, within which that level is unsure, and the standard errors allow half of it.", "NbAs₂ has few states at its Fermi level, which its faces, strain or doping can therefore move, and it's calculated without spin–orbit coupling."]}, "run_times": ["structure search with the learned potential PET-MAD and D3 (144 atoms): 666 s on 16 vCPUs (AMD EPYC).", "r²SCAN+rVV10 relaxation of a slab in our DFT code, 8 runs (48 to 144 atoms): 55 to 1,664 s each on 16 vCPUs (AMD EPYC, Intel Xeon).", "r²SCAN+rVV10 single point of a slab in our DFT code, 3 runs (144 atoms): 312 to 480 s each on 60 vCPUs (Intel Xeon).", "r²SCAN+rVV10 single point of a slab in our DFT code, 4 runs (48 to 96 atoms): 179 to 318 s each on 16 vCPUs (Intel Xeon)."]}